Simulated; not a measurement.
{"formula": "ScInIrO6", "space_group": "P-31c", "property": "magnetic ordering temperature, exchange couplings and magnons", "method": {"name": "r²SCAN linear response, with a classical Monte Carlo", "program": "The DFT code and UppASD 6.0.2", "known_error": "On insulators it came within a fifth of the measured ordering temperature for 10 of 16 in our first test, but within a quarter for only 3 of 11 in a second, where it gave 0.5 to 5 times the measured one."}, "notes": ["These values belong to the calculated collinear order, which may well not be the real one, and another order would have others.", "The spins are turned slightly, with all the electrons free to relax, and the energy is mapped on E = −Σ J e·e over pairs of unit vectors, so a positive J favours parallel spins.", "The response is on a k-mesh of 72 points, with 372 empty bands and a smearing of 0.05 eV.", "The model leaves out anisotropy, which can hold a collinear order against a small gain.", "The Curie–Weiss temperature is much rougher than an ordering temperature, and can have the wrong sign where couplings compete.", "A coupling's neighbours are the number of such pairs that an atom of its first site has, on average.", "With the same couplings, quantum spins S would have mean-field and Curie–Weiss temperatures (S + 1)/S times as large as these classical ones.", "The values leave out spin–orbit coupling.", "The remaining notes are on the crystal's structure and ground state.", "The magnetic orders were compared without spin–orbit coupling, which is strong on Ir, and can change which is lowest.", "r²SCAN can choose the wrong magnetic order, or give one to a crystal that really has none."], "caution": "Some of these results are doubtful; see the notes after them.", "values": {"neel_temperature_K": null, "mean_field_temperature_K": null, "curie_weiss_temperature_K": -295, "model_keeps_the_order": false, "magnon_bandwidth_meV": null, "mean_spins_with_what_they_induce_μB": {"Ir": 2.75}, "chief_couplings": [{"pair": "Ir–Ir", "distance_Å": 5.21, "neighbours": 6, "spins": "67% opposed", "J_meV": -8.4}, {"pair": "Ir–Ir", "distance_Å": 5.44, "neighbours": 6, "spins": "67% opposed", "J_meV": -4.0}, {"pair": "Ir–Ir", "distance_Å": 9.03, "neighbours": 6, "spins": "67% opposed", "J_meV": -0.24}]}, "structure": {"cell": {"a": 5.212, "c": 9.074}, "sites": [["Sc", "2c", "1/3", "2/3", 0.25], ["In", "2b", 0, 0, 0], ["Ir", "2d", "2/3", "1/3", 0.25], ["O", "12i", 0.0226, 0.3613, 0.6321]], "relaxed_in": "r²SCAN", "starting_structure": "a calculated one from the Alexandria database"}, "ground_state": {"method": "r²SCAN", "program": "dft", "energy_above_hull_meV_per_atom": 67, "magnetic_order": "antiferromagnetic", "kind_of_order_is_decided_in_this_method": false}, "notes_on_the_results": {"notes": ["In this calculation it is an insulator. The moment on O (0.18 μB) counts as induced, and not as a spin.", "All of one atom's couplings add up to: Ir +25.4 meV. In such a sum each counts as positive where it favours this order. The model fades them out between 7 and 14 Å, and each sum is of the faded ones, though the chief couplings are given whole. Pairs that the crystal's symmetry relates have different couplings in this order, which no Heisenberg model on a rigid lattice would give. The couplings are therefore averaged, and then add up to: Ir +24.7 meV. In the model, parallel spins lie 51 meV per spin above this order, with the structure held.", "Cooled in UppASD, the model ends in a spiral or canted state, 0.92 meV per spin below this order. That gain is 6.9% of the cooled state's energy. In that state the Ir–Ir pairs at 5.21 Å that are parallel in this order have a mean cosine of −0.71, and the Ir–Ir pairs at 5.21 Å that are opposed in this order have a mean cosine of −0.33. That is for the averaged couplings. With those that were calculated, a small turn lowers this order's energy.", "In a classical Monte Carlo (UppASD) the cooled state orders at 33 K, against 102 K in mean field. Since that state isn't the collinear order that was calculated, neither of its temperatures is given as a value. Couplings from small turns may not hold so far from the calculated order, so they suggest only that turning some spins would lower it. In one direction the order has next to no stiffness, so the Monte Carlo's figure depends much on the shape of the sample that was simulated, and isn't given as a value.", "The remaining notes are on the crystal's structure and ground state.", "The magnetic order is undecided, since the states that were compared may fill their orbitals differently.", "Without a U, the gap in r²SCAN of a compound with moments on an open d shell can be several times too narrow."]}, "run_times": {"this_property": ["r²SCAN single point (36 atoms, 45 k-points, spin-polarised, light settings): 11 s on 16 vCPUs (AMD EPYC).", "r²SCAN single point with exchange couplings (36 atoms, 72 k-points, spin-polarised): 24 min on 16 vCPUs (AMD EPYC).", "UppASD, classical Heisenberg Monte Carlo temperature scan with the model's ground state (4 spins and 256 couplings per cell, supercells of some thousands of spins): 89 s on 16 vCPUs (AMD EPYC).", "Together these used 6.7 vCPU-hours."]}}